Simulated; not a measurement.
{"formula": "TiPdB", "space_group": "Cmcm", "property": "Bader charges", "method": {"name": "r²SCAN, with Bader's analysis of the density", "program": "our DFT code", "known_error": "In our tests on over 100 crystals, our DFT code's and VASP's mean charges of an element differed by 0.01 e in the median, and by about 0.3 e at most, in perchlorates, where our DFT code's match a calculation with all the electrons."}, "notes": ["A Bader charge is not an oxidation state: in a salt it's usually smaller, and in an alloy it also counts how the atoms share the space.", "Our own script averages the atoms' charges, and gives any maximum of the density on a bond between two like atoms of a non-metal or metalloid to those atoms.", "Electrons between the atoms, as in an electride, count as an atom's unless the density has a maximum there."], "values": {"mean_charges_e": {"Ti": 1.56, "Pd": -0.62, "B": -0.93}, "mean_basin_volumes_Å3": {"Ti": 8.8, "Pd": 17.5, "B": 9.4}}, "structure": {"cell": {"a": 3.209, "b": 14.651, "c": 3.037}, "sites": [["Ti", "4c", 0, 0.087, 0.25], ["Pd", "4c", 0, 0.3095, 0.25], ["B", "4c", 0, 0.4706, 0.25]], "relaxed_in": "r²SCAN", "starting_structure": "a calculated one from the Alexandria database"}, "ground_state": {"method": "r²SCAN", "program": "our DFT code", "energy_above_hull_meV_per_atom": 75, "magnetic_order": "none"}, "run_times": {"this_property": ["Our DFT code, r²SCAN single point with Bader charges (6 atoms, 1,200 k-points): 20 s on 4 vCPUs (AMD EPYC)."]}}